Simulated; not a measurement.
{"formula": "NiSn(PO4)2", "space_group": "P2_1/m", "property": "orbital make-up of the electronic states", "method": {"name": "r²SCAN+U (U = 2.4 eV on Ni), with Löwdin's projections of the states", "program": "our DFT code", "known_error": "In our tests on eleven compounds of Cr to Ni, VASP's U, which acts on other orbitals than our DFT code's, gave the d states 1 to 9 points more of the valence edge, in one made the lowest empty state another band's, and moved the d states' centre up by up to 0.4 eV and the anion's p down by up to 0.6 in the five where those were compared, while another choice of orbitals often changes a share by 10 to 60% of itself."}, "notes": ["Our DFT code projects the states on free atoms' orbitals, made orthogonal by Löwdin's method, and our own script averages over energy, so counts and shares are approximate.", "A shell's centre is the mean energy of the middle 80% of its filled states, over all its element's atoms, and its marks are the means around their 10% and 90% points. Its count includes its share of the bonds, so a formally empty shell has one too.", "What a shell has below the lowest energy that is counted, as in the 2s bands of N, O and F, is left out, so its count can be short.", "Energies are from the valence-band top, and states are counted down to −12 eV, or −17 for Sn 5s. A shell may have gaps between its marks, so its centre is a mean and needn't be a level. Weight in a distant band can pull a mark far out, and the centre too.", "The U lowers the filled states of the shell that it acts on and raises the empty ones, so these figures depend on its size.", "The shares of the highest filled and the lowest empty state are means over any states that are degenerate with them. Those within 0.3 eV can differ, since a flatter band nearby can outweigh that state.", "The rest of the states lies in shells that aren't named, such as most elements' outer s, or in no orbital, as between the atoms. Most metals' empty p shells aren't projected on, so their neighbours' counts and shares take in part of that weight.", "These states are calculated without spin–orbit coupling, which would split Sn 5p.", "The remaining notes are on the crystal's structure and ground state.", "In our tests on oxides of divalent Mn or Ni, the gap in r²SCAN with a U was mostly too narrow, by up to 1.8 eV.", "r²SCAN+U can choose the wrong magnetic order, or give one to a crystal that really has none."], "structure": {"cell": {"a": 4.856, "b": 5.828, "c": 9.839, "beta": 90.27}, "sites": [["Ni", "2e", 0.0725, 0.25, 0.2253], ["Sn", "2e", 0.4385, 0.25, 0.7258], ["P", "2e", 0.6142, 0.25, 0.4097], ["P", "2e", 0.8739, 0.25, 0.9144], ["O", "2e", 0.1822, 0.25, 0.8834], ["O", "2e", 0.309, 0.25, 0.3888], ["O", "2e", 0.6865, 0.25, 0.5618], ["O", "2e", 0.8291, 0.25, 0.0643], ["O", "4f", 0.2372, 0.5424, 0.6607], ["O", "4f", 0.2764, 0.5466, 0.1621]], "relaxed_in": "r²SCAN+U (U = 2.4 eV on Ni)", "starting_structure": "a calculated one from the Materials Project"}, "values": {"filled_shells": {"Ni 3d": {"electrons_per_atom": 8.2, "centre_eV": -2.23, "lower_mark_eV": -4.8, "upper_mark_eV": -0.5}, "Sn 5s": {"electrons_per_atom": 0.6, "centre_eV": -8.13, "lower_mark_eV": -9.7, "upper_mark_eV": -4.5}, "Sn 5p": {"electrons_per_atom": 0.9, "centre_eV": -5.58, "lower_mark_eV": -8.3, "upper_mark_eV": -2.6}, "P 3p": {"electrons_per_atom": 1.1, "centre_eV": -5.31, "lower_mark_eV": -6.8, "upper_mark_eV": -2.5}, "O 2p": {"electrons_per_atom": 5.0, "centre_eV": -3.16, "lower_mark_eV": -6.8, "upper_mark_eV": -0.6}}, "shares_within_0.3_eV_of_the_valence_band_top_percent": {"O 2p": 74, "Ni 3d": 23, "P 3p": 1, "the rest": 2}, "shares_within_0.3_eV_of_the_conduction_band_bottom_percent": {"Sn 5s": 46, "O 2p": 16, "P 3p": 4, "Ni 3d": 4, "Sn 5p": 1, "the rest": 29}, "shares_of_the_highest_filled_state_percent": {"O 2p": 74, "Ni 3d": 22, "P 3p": 1, "the rest": 3}, "shares_of_the_lowest_empty_state_percent": {"Sn 5s": 46, "O 2p": 14, "P 3p": 4, "Ni 3d": 3, "Sn 5p": 1, "the rest": 33}}, "ground_state": {"method": "r²SCAN+U", "program": "our DFT code", "energy_above_hull_meV_per_atom": 33, "magnetic_order": "antiferromagnetic"}, "run_times": {"this_property": ["Our DFT code, r²SCAN+U single point with density of states (48 atoms, 45 k-points, 360-point k-mesh for the density of states, spin-polarised): 5.4 min on 16 vCPUs (AMD EPYC)."]}}